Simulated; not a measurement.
{"formula": "InVO4", "space_group": "Cmcm", "property": "the elastic constants, and the bulk, shear and Young's moduli", "method": {"name": "small strains, starting from the crystal as relaxed in revPBE", "program": "our DFT code", "run_in": "revPBE", "as_run": ["Our DFT code strained the relaxed crystal, in revPBE."], "by_quantity": ["bulk modulus: revPBE, Hill's mean"], "in_general": "The cell is strained slightly along each independent direction, its atoms are relaxed, and the elastic constants are read from the stresses, in the ground state's own method and magnetic order. The moduli are Hill's means for a dense polycrystal at 0 K. They say how a perfect crystal gives at first, and nothing of when it yields or breaks. Our DFT code, VASP or ABINIT gives the forces and stresses, and our own scripts fit the constants to them. Outside our DFT code they also relax the atoms, and they correct VASP's stress for its cutoff."}, "notes": ["Our DFT code strained the relaxed crystal, in revPBE."], "structure": {"cell": {"a": 5.825, "b": 8.803, "c": 6.801}, "sites": [["In", "4a", 0, 0, 0], ["V", "4c", 0, 0.355, 0.25], ["O", "8f", 0, 0.2441, 0.0503], ["O", "8g", 0.2438, 0.9693, 0.25]], "relaxed_in": "revPBE", "starting_structure": "a measured one from the Crystallography Open Database"}, "values": {"bulk_modulus_in_GPa": 75, "shear_modulus_in_GPa": 39, "Young's_modulus_in_GPa": 101}, "notes_on_the_results": {"notes": ["Elastic constants in GPa (atoms relaxed under strains of about 1%, x along a and y in the plane of a and b): C₁₁ = 181, C₁₂ = 57.8, C₁₃ = 59.3, C₂₂ = 101, C₂₃ = 34.7, C₃₃ = 124, C₄₄ = 41.0, C₅₅ = 40.3, C₆₆ = 34.1.", "A polycrystal, by Hill's mean: bulk modulus 74.9 GPa, shear modulus 39.4 GPa, Young's modulus 101 GPa, Poisson's ratio 0.28."]}, "run_times": {"this_calculation": ["Our DFT code, revPBE relaxation in a fixed cell for the elastic constants, 6 runs (12 atoms, 128 k-points): from 9 s (6 steps) to 18 s (7 steps) on 16 vCPUs, summing to 84 s.", "Our DFT code, revPBE relaxation in a fixed cell for the elastic constants (12 atoms, 128 k-points, 1 step): 8 s on 4 vCPUs (Intel Xeon).", "Together these used 23 vCPU-minutes."]}}